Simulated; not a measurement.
{"formula": "HfPtAu", "space_group": "I4mm", "property": "Bader charges", "method": {"name": "r²SCAN, with Bader's analysis of the density", "program": "our DFT code", "known_error": "In our tests on over 100 crystals, our DFT code's and VASP's mean charges of an element differed by 0.01 e in the median, and by about 0.3 e at most, in perchlorates, where our DFT code's match a calculation with all the electrons."}, "notes": ["A Bader charge is not an oxidation state: in a salt it's usually smaller, and in an alloy it also counts how the atoms share the space.", "Our own script averages the atoms' charges, and gives any maximum of the density on a bond between two like atoms of a non-metal or metalloid to those atoms.", "Electrons between the atoms, as in an electride, count as an atom's unless the density has a maximum there.", "The values leave out spin–orbit coupling."], "structure": {"cell": {"a": 3.496, "c": 8.687}, "sites": [["Hf", "2a", 0, 0, 0], ["Pt", "2a", 0, 0, 0.3478], ["Au", "2a", 0, 0, 0.6722]], "relaxed_in": "r²SCAN", "starting_structure": "a calculated one from the Open Quantum Materials Database"}, "values": {"mean_charges_e": {"Hf": 1.95, "Pt": -1.11, "Au": -0.83}, "mean_basin_volumes_Å3": {"Hf": 12.2, "Pt": 20.6, "Au": 20.2}}, "ground_state": {"method": "r²SCAN", "program": "our DFT code", "energy_above_hull_meV_per_atom": 6, "magnetic_order": "none"}, "notes_on_the_results": {"notes": ["The remaining notes are on the crystal's structure and ground state.", "The crystal lies 6 meV per atom above another structure of this formula, one from OQMD in space group P4/nmm."]}, "run_times": {"this_property": ["Our DFT code, r²SCAN single point with Bader charges (3 atoms, 4,000 k-points): 30 s on 4 vCPUs (AMD EPYC)."]}}